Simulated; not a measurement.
{"guest": "Ni", "face": "CsCl-type RuSi(110)", "about": "Ni in place of Ru, from the face inwards. That bears on whether it gathers at the face of a growing film of RuSi, or is buried in it. The face was cut from the crystal with a = 2.93 Å, with Ru and Si outermost.", "method": "Plane-wave PAW DFT in VASP 6.6.1, with its usual datasets at 450 eV. rev-vdW-DF2 made the structures, from the proposals of the learned potential PET-MAD. RPBE, BEEF-vdW and r²SCAN+rVV10 are single points on those, with all lengths scaled to each one's own lattice. The face is an ideal one, in a small cell with no other defect, and energies are electronic unless they say otherwise. The slab is Ru36Si36, 10.4 Å thick with its lowest 24 atoms held, in a cell of 0.73 nm² by 23.9 Å. Its k-mesh is 3×3 for structures and 4×4 shifted for energies, which are extrapolated from a Gaussian smearing of 0.2 eV, and have a dipole correction. The slab's runs have no spin, and each state was tested for a magnet from one start in rev-vdW-DF2. Against rev-vdW-DF2's, lengths are +0.6% in RPBE, +0.3% in BEEF-vdW, -0.6% in r²SCAN+rVV10. The guest is counted from ferromagnetic solid Ni, and the atom that it replaces from solid Ru, which needn't be in equilibrium with this compound.", "search": "One Ru atom was replaced in each of 3 of its planes. At each site, PET-MAD relaxed 32 starts up to 1.5 Å off the site, and DFT the lowest one or two that stayed within 2.4 Å of it and left the other atoms on theirs. Any structure in which whole planes of the film had slid was set aside, even if lower, since these values are for the unfaulted film. The guest may be lower between the atoms, on top of the face, or where a neighbour has filled the site, none of which is sought here, and nor is any barrier.", "known_errors": ["Our check against measurements, mostly quoted ones, had only lone atoms in pure metals, with no halogen and only two on a lattice site. It added the interstitials' zero-point energies. For the deepest H's energy against the enthalpy of solution in the bulk, in 14 cases (H), rev-vdW-DF2 was off by a mean 0.11 eV (24% of their mean size), and by 21% in the changes between them, which met our mark. The first figure is 42% in RPBE, 52% in BEEF-vdW and 23% in r²SCAN+rVV10. For the face's state against the deepest, beside the enthalpy of segregation, in 15 cases (C, S, Si and H), rev-vdW-DF2 was off by a mean 0.29 eV (23% of their mean size), and by 56% in the changes between them, which missed our mark. The first figure is 25% in RPBE, 25% in BEEF-vdW and 30% in r²SCAN+rVV10. Those on a lattice site were off by 0.70 eV (50%) and 0.75 eV (79%), against measurements that we had marked beforehand as weak.", "In random samples, the differences between a case's states and tops moved by a mean 0.01 eV (1% of their mean size) and at most 0.10 eV, in 174 cases, with two more k-points each way in rev-vdW-DF2. Lone atoms' formation energies then moved by a mean 0.01 eV (1% of their mean size) and at most 0.14 eV, in 171 cases. The Bader charges' grid wasn't tested.", "Our DFT code, a second code with its own datasets, differed on the energies between states and tops by a mean 0.02 eV (1% of their mean size) and at most 0.14 eV, in 122 cases, and in r²SCAN+rVV10 by a mean 0.02 eV (1% of their mean size) and at most 0.15 eV, in 122 cases. It didn't repeat the formation energies.", "On lattice sites, a larger slab moved those differences in rev-vdW-DF2 by a mean 0.11 eV (13% of their mean size) and at most 0.53 eV, in 18 cases, and the formation energies by a mean 0.09 eV (5% of their mean size) and at most 0.59 eV, in 20 cases.", "Between the atoms, a larger slab moved those differences in rev-vdW-DF2 by a mean 0.08 eV (4% of their mean size) and at most 0.37 eV, in 9 cases, and the formation energies by a mean 0.05 eV (4% of their mean size) and at most 0.20 eV, in 9 cases.", "With three times the starts, on the same potential, 1 of 119 states and 1 of 15 tops were new or over 0.05 eV lower."], "sites": [{"site_under_the_outermost_atoms_Å": 0.2, "the_guest_lies": "in the site", "formation_energy_eV": {"rev-vdW-DF2": 0.27, "RPBE": 0.34, "BEEF-vdW": 0.37, "r²SCAN+rVV10": 0.47, "range": "0.20 eV, 55% of their mean size", "signs": "agree"}, "energy_over_that_at_4.2_Å_eV": {"rev-vdW-DF2": -0.73, "RPBE": -0.68, "BEEF-vdW": -0.71, "r²SCAN+rVV10": -0.81, "range": "0.13 eV, 18% of their mean size", "signs": "agree"}, "in_rev-vdW-DF2": {"move_off_the_site_Å": 0.08, "height_over_the_clean_face's_outermost_atoms_Å": -0.25, "nearest_neighbours_Å": {"Si": [2.39, 2.39, 2.53, 2.53, 2.55, 2.55], "Ru": [2.8, 2.8, 2.88, 2.89]}, "bader_charge_e": -0.23, "largest_move_of_a_film_atom_Å": 0.05, "it_and_its_neighbours_Å": "Ni 0.00 0.00 -0.25; Si 0.50 -1.40 -2.13; Si -0.50 1.40 -2.13; Si 1.46 2.05 -0.02; Si -1.47 -2.05 -0.02; Si 2.44 -0.69 -0.01; Si -2.44 0.69 -0.01; Ru -1.91 -0.67 -2.20; Ru 1.91 0.67 -2.20; Ru 0.96 -2.72 -0.16; Ru -0.96 2.72 -0.16"}}, {"site_under_the_outermost_atoms_Å": 2.2, "the_guest_lies": "in the site", "formation_energy_eV": {"rev-vdW-DF2": 0.61, "RPBE": 0.65, "BEEF-vdW": 0.71, "r²SCAN+rVV10": 0.85, "range": "0.24 eV, 34% of their mean size", "signs": "agree"}, "energy_over_that_at_4.2_Å_eV": {"rev-vdW-DF2": -0.39, "RPBE": -0.36, "BEEF-vdW": -0.37, "r²SCAN+rVV10": -0.43, "range": "0.07 eV, 18% of their mean size", "signs": "agree"}, "in_rev-vdW-DF2": {"move_off_the_site_Å": 0.04, "height_over_the_clean_face's_outermost_atoms_Å": -2.25, "nearest_neighbours_Å": {"Si": [2.46, 2.46, 2.54, 2.54, 2.55, 2.55, 2.78, 2.78], "Ru": [2.82, 2.82, 2.83, 2.83, 2.9, 2.9]}, "bader_charge_e": -0.18, "largest_move_of_a_film_atom_Å": 0.12, "it_and_its_neighbours_Å": "Ni 0.00 0.00 -2.25; Si 0.49 -1.38 -4.23; Si -0.49 1.38 -4.23; Si 1.46 2.08 -2.12; Si -1.46 -2.08 -2.12; Si -2.45 0.70 -2.12; Si 2.45 -0.70 -2.12; Si -0.52 1.47 0.05; Si 0.52 -1.47 0.05; Ru -1.86 -0.66 -0.23; Ru 1.86 0.66 -0.23; Ru 1.92 0.68 -4.22; Ru -1.92 -0.68 -4.22; Ru 0.97 -2.73 -2.22; Ru -0.97 2.73 -2.22"}}, {"site_under_the_outermost_atoms_Å": 4.2, "the_guest_lies": "in the site", "formation_energy_eV": {"rev-vdW-DF2": 1.0, "RPBE": 1.02, "BEEF-vdW": 1.08, "r²SCAN+rVV10": 1.28, "range": "0.28 eV, 26% of their mean size", "signs": "agree"}, "in_rev-vdW-DF2": {"move_off_the_site_Å": 0.04, "height_over_the_clean_face's_outermost_atoms_Å": -4.28, "nearest_neighbours_Å": {"Si": [2.51, 2.51, 2.54, 2.54, 2.55, 2.55, 2.65, 2.66], "Ru": [2.83, 2.83, 2.85, 2.85, 2.9, 2.9]}, "bader_charge_e": -0.18, "largest_move_of_a_film_atom_Å": 0.11, "it_and_its_neighbours_Å": "Ni 0.00 0.00 -4.28; Si 0.49 -1.39 -6.31; Si -0.49 1.39 -6.31; Si 1.46 2.08 -4.23; Si -1.46 -2.08 -4.23; Si -2.45 0.70 -4.23; Si 2.45 -0.70 -4.23; Si -0.50 1.40 -2.09; Si 0.50 -1.41 -2.09; Ru 1.88 0.66 -2.28; Ru -1.88 -0.67 -2.28; Ru -1.92 -0.68 -6.28; Ru 1.92 0.68 -6.28; Ru -0.97 2.74 -4.26; Ru 0.97 -2.74 -4.26"}}], "run_times": ["rev-vdW-DF2 single points on a crystal at several volumes in VASP, 3 runs (1 to 2 atoms): 356 to 370 s each on 16 vCPUs (AMD EPYC).", "RPBE single points on a crystal at several volumes in VASP, 3 runs (1 to 2 atoms): 31 to 45 s each on 16 vCPUs (AMD EPYC).", "BEEF-vdW single points on a crystal at several volumes in VASP, 3 runs (1 to 2 atoms): 380 to 431 s each on 16 vCPUs (AMD EPYC).", "r²SCAN+rVV10 single points on a crystal at several volumes in VASP, 3 runs (1 to 2 atoms): 89 to 132 s each on 16 vCPUs (AMD EPYC).", "a search with the learned potential PET-MAD, 4 runs (72 atoms): 50 to 86 s each on 16 vCPUs (AMD EPYC).", "rev-vdW-DF2 relaxation of a slab in VASP, with the learned potential PET-MAD choosing the steps, 5 runs (72 atoms): 927 to 1,193 s each on 16 vCPUs (AMD EPYC, Intel Xeon).", "rev-vdW-DF2 single point on a slab in VASP, with Bader's charges by critic2, 4 runs (72 atoms): 657 to 830 s each on 16 vCPUs (AMD EPYC, Intel Xeon).", "RPBE, BEEF-vdW and r²SCAN+rVV10 single points on a slab in VASP, 4 runs (72 atoms): 2,927 to 3,508 s each on 16 vCPUs (AMD EPYC, Intel Xeon).", "rev-vdW-DF2 test for spin in VASP, 4 runs (72 atoms): 1,787 to 4,299 s each on 16 vCPUs (AMD EPYC, Intel Xeon)."]}